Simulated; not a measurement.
{"formula": "Na2SeF6", "space_group": "P-31m", "property": "effective masses", "method": {"name": "r²SCAN without spin–orbit coupling or phonons, as the bare bands' conductivity masses, averaged over each edge's carriers at 300 K", "program": "The DFT code and BoltzTraP2 26.3.1", "known_error": "We have no test on bands as narrow as its holes', whose masses depend strongly on the functional, and whose real carriers often hop as small polarons, while in our tests the electrons' masses of 12 semiconductors were 8% off HSE06's."}, "notes": ["A carrier's mass is the harmonic mean over directions.", "The distance to the next band is the least at one k-point, among the states within 0.1 eV of the edge.", "The remaining notes are on the crystal's structure and ground state.", "The gap of a halide in r²SCAN is typically 25 to 35% too narrow, by our tests."], "structure": {"cell": {"a": 5.445, "c": 4.664}, "sites": [["Na", "2c", "1/3", "2/3", 0], ["Se", "1b", 0, 0, 0.5], ["F", "6k", 0.2952, 0, 0.2639]], "relaxed_in": "r²SCAN", "starting_structure": "a calculated one, made by putting other elements into a structure from the Materials Project or the Crystallography Open Database and relaxing it with the learned potential PET-OMat"}, "values": {"electron_mass_mₑ": 1.8, "electron_masses_by_direction_mₑ": {"in the ab plane": 1.7, "along c": 2.1}, "electron_density_of_states_mass_mₑ": 1.7, "effective_density_of_conduction_states_at_300_K_per_cm3": 5.6e+19, "conduction_bottom_at": "A", "distance_to_the_next_conduction_band_eV": 0.54, "hole_mass_mₑ": 4.2, "hole_masses_by_direction_mₑ": {"in the ab plane": 5.8, "along c": 2.7}, "hole_density_of_states_mass_mₑ": 5.7, "effective_density_of_valence_states_at_300_K_per_cm3": 3.4e+20, "valence_top_at": "A", "distance_to_the_next_valence_band_eV": 2.06}, "ground_state": {"method": "r²SCAN", "program": "dft", "energy_above_hull_meV_per_atom": 51, "magnetic_order": "none"}, "notes_on_the_results": {"notes": ["The remaining notes are on the crystal's structure and ground state.", "Another structure of this formula, one from OQMD in space group P4_2/mnm, lies 16 meV per atom below the crystal."]}, "run_times": {"this_property": ["r²SCAN single point with band energies, 2 runs (9 atoms, 96 k-points): 15 s (bands at 70 k-points) and 23 s (bands at 211 k-points) on 4 vCPUs (Intel Xeon).", "r²SCAN single point with band energies, 2 runs (9 atoms, 96 k-points, bands at 320 k-points): 10 to 11 s each on 16 vCPUs (Intel Xeon).", "BoltzTraP2, band interpolation and Boltzmann transport (9 atoms, 4 bands, 253 irreducible k-points): 3 s on 4 vCPUs (AMD EPYC).", "Together these used 8.3 vCPU-minutes."]}}